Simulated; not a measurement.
{"formula": "HgInAsSe", "space_group": "R3m", "property": "Seebeck coefficient against doping and temperature", "of": {"carriers": "holes"}, "method": {"name": "Boltzmann equation at a constant relaxation time, on r²SCAN's bands with spin–orbit coupling and without rVV10", "program": "The DFT code and BoltzTraP2 26.3.1", "known_error": "In our tests on six undoped semimetals at 300 K, it had the wrong sign in four, and missed the measured coefficients by 9 to 177 μV/K. In later tests with the DFT code on ScAs and WSi₂, whose bands overlap by over 1 eV, it had the right signs, and missed their small coefficients by up to 7 μV/K. In our tests on 18 doped crystals with gaps under 1 eV in r²SCAN, it missed 76 measured coefficients by 24 μV/K in the median, and nine in ten by under 100."}, "notes": ["BoltzTraP2 interpolated the bands from 219 k-points that symmetry leaves distinct, and misses further points near the edges by about 6 meV.", "The undoped values hang on the gap, and the coefficient above all on the assumption that electrons and holes have the same relaxation time.", "Each mass is that of one parabolic band with as many holes and the same conductivity or Seebeck coefficient. Those are of the holes alone, and count the undoped crystal's own among them.", "The values without an axis are for grains of all orientations side by side.", "While one sign of carrier conducts, the coefficient depends on how the relaxation time changes with energy, and not on its length. The second set of values has scattering in proportion to the density of states, which in doped crystals missed measurements by more, nearly always falling short, and sometimes had the wrong sign.", "Doping only moves the Fermi level in the static crystal's bands, which is crude at 10²¹ per cm³. Phonon drag and polarons are left out, and whether the crystal can be so doped or so heated isn't calculated."], "caution": "Some of these results are doubtful; see the notes after them.", "values": {"net_doping_per_cm3": [1e+18, 1e+19, 1e+20, 1e+21], "seebeck_coefficient_microvolt_per_K": {"300 K": [-18, 172, 102, 42], "600 K": [-50, 75, 178, 79], "900 K": [-47, 11, 210, 112]}, "seebeck_coefficient_with_scattering_by_density_of_states_microvolt_per_K": {"300 K": [-122, -138, 30, 17], "600 K": [-77, -116, -89, 32], "900 K": [-61, -79, -135, 33]}, "seebeck_coefficient_by_axis_microvolt_per_K": {"a": {"300 K": [-6, 172, 99, 39], "600 K": [-36, 90, 173, 75], "900 K": [-32, 28, 207, 106]}, "c": {"300 K": [-60, 168, 112, 49], "600 K": [-86, 30, 193, 90], "900 K": [-80, -31, 218, 126]}}, "conductivity_over_relaxation_time_1e18_per_ohm_m_s": {"300 K": [0.4, 0.72, 4.8, 41], "600 K": [1.3, 1.2, 4.7, 40], "900 K": [2.6, 2.3, 4.8, 39]}, "conductivity_over_relaxation_time_by_axis_1e18_per_ohm_m_s": {"a": {"300 K": [0.46, 0.88, 5.7, 45], "600 K": [1.4, 1.3, 5.5, 44], "900 K": [2.7, 2.5, 5.5, 43]}, "c": {"300 K": [0.27, 0.41, 2.9, 32], "600 K": [1.1, 0.87, 3.1, 33], "900 K": [2.4, 2.0, 3.4, 33]}}, "undoped_seebeck_coefficient_microvolt_per_K": {"300 K": -70, "600 K": -61, "900 K": -52}, "undoped_seebeck_coefficient_with_scattering_by_density_of_states_microvolt_per_K": {"300 K": -101, "600 K": -72, "900 K": -58}, "undoped_seebeck_coefficient_by_axis_microvolt_per_K": {"a": {"300 K": -59, "600 K": -48, "900 K": -38}, "c": {"300 K": -104, "600 K": -94, "900 K": -84}}, "undoped_conductivity_over_relaxation_time_1e18_per_ohm_m_s": {"300 K": 0.46, "600 K": 1.4, "900 K": 2.6}, "undoped_conductivity_over_relaxation_time_by_axis_1e18_per_ohm_m_s": {"a": {"300 K": 0.53, "600 K": 1.5, "900 K": 2.7}, "c": {"300 K": 0.33, "600 K": 1.2, "900 K": 2.4}}, "undoped_carriers_of_each_sign_per_cm3": {"300 K": 8.9e+17, "600 K": 3.5e+18, "900 K": 8.3e+18}, "fermi_level_below_the_valence_band_top_eV": {"300 K": [-0.03, 0.03, 0.13, 0.38], "600 K": [-0.09, -0.04, 0.1, 0.36], "900 K": [-0.16, -0.11, 0.05, 0.35]}, "conductivity_mass_in_electron_masses": {"300 K": [0.38, 0.43, 0.59, 0.69], "600 K": [0.53, 0.54, 0.61, 0.7], "900 K": [0.61, 0.61, 0.64, 0.72]}, "seebeck_mass_in_electron_masses": {"300 K": [0.44, 0.5, 0.79, 1.4], "600 K": [0.72, 0.74, 0.91, 1.4], "900 K": [0.95, 0.96, 1.0, 1.4]}, "highest_power_factor_over_relaxation_time_1e10_W_per_m_K2_s": {"300 K": 7.1, "600 K": 25, "900 K": 49}, "doping_at_that_power_factor_per_cm3": {"300 K": 1e+21, "600 K": 1e+21, "900 K": 1e+21}, "seebeck_coefficient_at_that_power_factor_microvolt_per_K": {"300 K": 42, "600 K": 79, "900 K": 112}, "with_a_coefficient_of_at_least_100_microvolt_per_K": {"highest_power_factor_over_relaxation_time_1e10_W_per_m_K2_s": {"300 K": 5.0, "600 K": 24}, "doping_at_that_power_factor_per_cm3": {"300 K": 1e+20, "600 K": 6e+20}, "seebeck_coefficient_at_that_power_factor_microvolt_per_K": {"300 K": 101, "600 K": 101}}, "gap_of_these_bands_eV": 0.0}, "structure": {"cell": {"a": 4.311, "c": 21.274}, "sites": [["Hg", "3a", 0, 0, 0], ["In", "3a", 0, 0, 0.4926], ["As", "3a", 0, 0, 0.1207], ["Se", "3a", 0, 0, 0.6159]], "relaxed_in": "r²SCAN+rVV10", "starting_structure": "a calculated one, made by putting other elements into a structure from the Materials Project or the Crystallography Open Database and relaxing it with the learned potential PET-OMat"}, "ground_state": {"method": "r²SCAN+rVV10", "program": "dft", "energy_above_hull_meV_per_atom": 24, "magnetic_order": "none"}, "notes_on_the_results": {"notes": ["The undoped crystal's own electrons and holes change the coefficient by 10 μV/K or more up to 10¹⁹ per cm³ at 300 K, up to 10¹⁹ at 600 K and up to 10²⁰ at 900 K, and the second set's often at heavier doping and lower temperature too. Those values, of which some even have their sign reversed, hang on the gap, and on giving electrons and holes the same relaxation time. r²SCAN can close a real gap.", "The bands have next to no gap or overlap, against a gap or overlap of under 0.05 eV without spin–orbit coupling. A narrow gap or an overlap can change much with the method, and these results with it.", "Within 0.3 eV of their top, the valence bands have maxima at a point near k = (0, 0, 0.16) (2 valleys) and at a point near k = (0.01, 0.01, 0) (one valley, with one spin, 0.18 eV lower). Here k is in the reciprocal axes of the conventional cell. Valleys with a barrier of under 15 meV between them count as one. Where the coupling parts the spins, a valley that is named for a point may lie beside it.", "If the real crystal has a gap, even HSE06 may leave it too narrow or closed, since the structure was relaxed without one, which can move the bonds that set it.", "The highest power factor is sought among the dopings of 10¹⁷ to 10²¹ per cm³ that give the coefficient the carriers' own sign, and leave the Fermi level within 0.5 eV of the gap. At 300, 600 and 900 K it is still rising at one of those limits. At 300 and 600 K its coefficient is under 100 μV/K in size, so the carriers' own conduction of heat would leave a poor thermoelectric.", "The remaining notes are on the crystal's structure and ground state.", "The ground state's bands, in r²SCAN+rVV10, touch or overlap only slightly, and that functional can close a real gap."]}, "run_times": {"this_property": ["r²SCAN single point, 2 runs (4 atoms): 4 s (108 k-points) and 31 s (2,048 k-points) on 4 vCPUs (AMD EPYC).", "r²SCAN single point with band energies, 2 runs (4 atoms, 500 k-points): 13 s (bands at 3 k-points) and 22 s (bands at 213 k-points) on 4 vCPUs (AMD EPYC).", "r²SCAN single point with band energies (4 atoms, 500 k-points, bands at 663 k-points): 14 s on 16 vCPUs (AMD EPYC).", "r²SCAN+SOC single point with band energies, 4 runs (4 atoms, 500 k-points): from 9 s (bands at 26 k-points) to 17 s (bands at 48 k-points) on 16 vCPUs (AMD EPYC), summing to 54 s.", "BoltzTraP2, band interpolation and Boltzmann transport (4 atoms, 10 bands, 219 irreducible k-points): 15 s on 4 vCPUs (AMD EPYC).", "BoltzTraP2, band interpolation and search for valleys (4 atoms, 10 bands, 219 irreducible k-points): 12 s on 4 vCPUs (AMD EPYC).", "Together these used 25 vCPU-minutes."]}}